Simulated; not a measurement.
{"formula": "K2LiFeF6", "space_group": "Fm-3m", "property": "band gap and magnetic moments under pressure", "method": {"name": "r²SCAN+U (U = 2.5 eV on Fe), from cells of slightly less and more volume with the shape and atoms relaxed, at 0 K", "program": "dft", "known_error": "In our tests of r²SCAN on nine mostly stiff crystals without moments, the gap's dE/d ln V was on average 1.0 eV from the measured one and its dE/dP 7 meV per GPa, though a soft crystal's error per GPa can be many times that, and those tests say nothing of a magnet's slopes."}, "notes": ["The remaining notes are on the crystal's structure and ground state.", "In our tests on five chlorides and bromides, the gap in r²SCAN with a U was up to 1.5 eV too narrow. We have tested no fluoride, whose gap may be several eV too narrow.", "r²SCAN+U can choose the wrong magnetic order, or give one to a crystal that really has none."], "caution": "Some of these results are doubtful; see the notes after them.", "values": {"gap_slope_with_pressure_meV_per_GPa": -12.1, "gap_slope_with_log_volume_eV": 0.66, "least_direct_gap_slope_with_log_volume_eV": 0.67, "log_moment_slope_with_log_volume": 0.0, "hydrostatic_bulk_modulus_GPa": 54.8}, "structure": {"cell": {"a": 7.987}, "sites": [["K", "8c", 0.25, 0.25, 0.25], ["Li", "4a", 0, 0, 0], ["Fe", "4b", 0.5, 0.5, 0.5], ["F", "24e", 0.2568, 0, 0]], "relaxed_in": "r²SCAN+U (U = 2.5 eV on Fe)", "starting_structure": "a calculated one from the Materials Project"}, "ground_state": {"method": "r²SCAN+U", "program": "dft", "energy_above_hull_meV_per_atom": 0, "band_gap_eV": 3.78, "magnetic_order": "antiferromagnetic"}, "notes_on_the_results": {"notes": ["With 2% less and more volume (steps of 0.02 in ln V), and the shape and atoms relaxed, in the same magnetic order, the pressure changes by +1.16 and −1.03 GPa, which is a bulk modulus of 54.8 GPa.", "The r²SCAN+U gap changes by −14 meV when squeezed and by +13 meV when stretched, so dE/d ln V is 0.66 eV and dE/dP is −12.1 meV per GPa.", "The gap stays direct, so the least direct gap has nearly the same slope.", "The integral of the spin density's size, which is 0.50 μB per atom, changes by −0.01% when squeezed and by +0.01% when stretched, so d ln m/d ln V is 0.00.", "A slope of under 1 eV in the volume is within the method's error, so even its sign is unsure."]}, "run_times": {"this_property": ["r²SCAN+U relaxation in a fixed cell, 5 runs (20 atoms, 150 k-points, spin-polarised): from 5 s (1 step) to 19 s (3 steps) on 16 vCPUs, summing to 74 s.", "r²SCAN+U single point with band energies, 3 runs (20 atoms, 150 k-points, bands at 27 k-points, spin-polarised): 10 to 28 s each on 16 vCPUs (Intel Xeon), summing to 66 s.", "Together these used 37 vCPU-minutes."]}}